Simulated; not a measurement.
{"formula": "Co2Sn5", "space_group": "C2/c", "property": "plasma frequency and Fermi velocity", "method": {"name": "r²SCAN", "program": "The DFT code and BoltzTraP2 26.3.1", "known_error": "In our tests on 28 metals, its plasma frequencies missed the measured ones by 13% in the median and were mostly too high, most of all in the magnets Fe and FeSn, at 1.7 and 2.6 times the measured."}, "notes": ["BoltzTraP2 interpolated the bands from 4666 irreducible k-points. The sums over the Fermi surface are at 300 K, without spin–orbit coupling. The plasma frequency is Drude's, unscreened. All electrons are taken to have one mean free path λ, which isn't calculated. Correlations that make electrons heavier are left out.", "The remaining notes are on the crystal's structure and ground state.", "r²SCAN puts the magnetic metals Cr, Fe and Co too low in energy beside many of their compounds, so one that has been made can seem unstable, most of all where that element is among its competing phases. r²SCAN puts grey tin, the reference for Sn, about 0.1 eV per atom too far below white tin, the metal (against the real difference in Mehl et al., arXiv:2010.07168). So a metal's formation energy can be about 0.1 eV too high for each Sn atom, as our fit to measured intermetallics also finds, with a wide scatter. That changes its energy above the hull only where elemental Sn is a competing phase."], "structure": {"cell": {"a": 13.711, "b": 6.498, "c": 6.428, "beta": 102.79}, "sites": [["Co", "8f", 0.111, 0.2328, 0.0988], ["Sn", "4e", 0, 0.94, 0.25], ["Sn", "8f", 0.0894, 0.3923, 0.4528], ["Sn", "8f", 0.2124, 0.1087, 0.7913]], "relaxed_in": "r²SCAN", "starting_structure": "a calculated one from the Alexandria database"}, "values": {"plasma_frequency_eV": 3.41, "rms_fermi_velocity_1e5_m_per_s": 4.19, "resistivity_times_mean_free_path_1e-16_ohm_m2": 19.7, "lowest_plasma_frequency_eV": 3.09, "highest_plasma_frequency_eV": 3.96, "resistivity_times_mean_free_path_along_best_axis_1e-16_ohm_m2": 15.5, "resistivity_times_mean_free_path_along_worst_axis_1e-16_ohm_m2": 24.5}, "ground_state": {"method": "r²SCAN", "program": "dft", "energy_above_hull_meV_per_atom": 179, "magnetic_order": "none"}, "notes_on_the_results": {"notes": ["The plasma frequency is 3.96 eV at 15° from a, 3.11 along b and 3.09 at 15° from the normal to the ab plane, with a root mean square of 3.41. On their own k-mesh, these sums have 0.51 states per eV and atom at the Fermi level.", "The resistivity times λ is 15.5 × 10⁻¹⁶ Ω m² at 14° from a, 21.1 along b and 24.5 at 14° from the normal to the ab plane, with a harmonic mean of 19.7."]}, "run_times": {"this_property": ["r²SCAN single point with band energies, 13 runs (14 atoms, 144 k-points): from 15 s (bands at 86 k-points) to 71 s (bands at 1,167 k-points) on 16 vCPUs (AMD EPYC), summing to 9.7 min.", "BoltzTraP2, band interpolation and Boltzmann transport, 4 runs (14 atoms): from 4 s (7 bands, 86 irreducible k-points) to 14 s (8 bands, 1,614 irreducible k-points) on 4 vCPUs (AMD EPYC), summing to 28 s.", "BoltzTraP2, band interpolation and Boltzmann transport (14 atoms, 8 bands, 4,666 irreducible k-points): 64 s on 32 vCPUs (AMD EPYC).", "Together these used 3.2 vCPU-hours."]}}